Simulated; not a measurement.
{"formula": "In6S7", "space_group": "P2_1/m", "property": "doping limits", "method": {"name": "r²SCAN supercells of the charged native defects, at one k-point, corrected for their size, and set against HSE06's band edges", "program": "VASP 6.6.1, with our DFT code for the band edges and the permittivity, and pydefect 0.10.1 for the correction", "known_error": "Where two crystals' limits differed by 0.75 eV or more, the one with the lower value had reached the higher measured carrier density in 26 of 26 p-type pairs, mostly against three oxides, and 36 of 47 n-type ones, and in wide gaps the limits can be too hopeful by 0.7 eV or more."}, "notes": ["A limit is the Fermi level at which the first of these native defects costs nothing, and says nothing of whether a dopant dissolves or is shallow."], "caution": "The crystal's structure or ground state is in some doubt; see the notes after the results.", "structure": {"cell": {"a": 9.168, "b": 3.906, "c": 17.39, "beta": 101.98}, "sites": [["In", "2e", 0.0239, 0.25, 0.1035], ["In", "2e", 0.0711, 0.25, 0.6238], ["In", "2e", 0.327, 0.25, 0.9689], ["In", "2e", 0.4719, 0.25, 0.7768], ["In", "2e", 0.6442, 0.25, 0.4531], ["In", "2e", 0.8172, 0.25, 0.6875], ["S", "2e", 0.1163, 0.25, 0.8485], ["S", "2e", 0.1671, 0.25, 0.4971], ["S", "2e", 0.2381, 0.25, 0.2286], ["S", "2e", 0.537, 0.25, 0.0894], ["S", "2e", 0.5583, 0.25, 0.5898], ["S", "2e", 0.7511, 0.25, 0.324], ["S", "2e", 0.8313, 0.25, 0.9675]], "relaxed_in": "r²SCAN", "starting_structure": "a measured one from the Crystallography Open Database"}, "values": {"host_band_gap_eV": 0.81, "p_type_limit_above_valence_band_eV": null, "n_type_limit_below_conduction_band_eV": 0.62, "growth_for_these_limits": "the only one that competing phases leave"}, "ground_state": {"method": "r²SCAN", "program": "our DFT code", "energy_above_hull_meV_per_atom": 23, "magnetic_order": "none"}, "notes_on_the_results": {"notes": ["The limits are from vacancies of In and S; the vacancy of a whole In₂ group; interstitial In and S; the antisites In on S and S on In. Of the sites of In and S, only three each were calculated. Net charges are in brackets, with any spin. The elements' usual charges are no guide here, so each is taken with its electrons paired at growing charges of both signs, up to one that is too great for it, and beyond 4 only as far as its ions' full charges lead. Unpaired electrons are tried where one of those states has a level for them. A listed state needn't be the defect's stable one anywhere in the gap, and at a high charge may include carriers that the host traps beside it. A defect that rebuilds its bonds in a way that wasn't calculated may cost less, which would make a limit too hopeful. No group was calculated as an interstitial. The supercell has 78 atoms, and its images lie 10.0 Å apart. There, at one mean-value k-point, away from Γ, VASP relaxed 132 defect structures with PBEsol, and then, with r²SCAN, each defect's best at each charge that it held. A relaxation stops, often at its first step in the second functional, once it is predicted to gain under 4 meV more in the first or 8 meV in the second, and that gain is counted. One that runs out of steps may have up to 50 meV left. The size correction (after Kumagai and Oba) uses a static permittivity of 20 to 69 by axis, from our DFT code's perturbation theory with r²SCAN. That functional gives this crystal a direct gap of only 0.46 eV, so the permittivity is a rough one, from a coarse k-mesh that avoids the points of high symmetry.", "Aligned by the mean electrostatic potential, HSE06's valence-band top lies 0.22 eV below r²SCAN's, and its conduction-band bottom 0.12 eV above r²SCAN's, whose gap is 0.46 eV with the supercell's settings. The chemical potentials are bounded by the crystal's competing phases, calculated in our DFT code with r²SCAN at 0 K. Any lower form of its own formula is ignored. These energies put the crystal 23 meV per atom above its competing phases of other formulas, which is within the functional's error, so it is taken as level with them, which narrows the chemical potentials' range or fixes them.", "p-type limit: not settled, since the whole cell rearranged around In on S (5+), which might pin first. The structures that did settle put it at 0.18 eV or more, counted from the valence-band top into the gap. With the Fermi level at that value, the In vacancy (+) costs nothing. This is with chemical potentials, counted from the elements at 0 K, of −0.40 eV for In and −1.01 eV for S, in equilibrium with solid In₂S₃ from the Materials Project and solid InS (structure by analogy). The limit depends on how stable solid InS really is, for which only a predicted structure was used.", "In that growth, with the Fermi level at the valence-band top, the formation energies, in the order in which the donors would pin it, are −0.18 eV for the In vacancy (+), −0.45 eV for the In vacancy (3+), −0.13 eV for the In vacancy (2+, spin 1/2), 0.16 eV for interstitial In (3+), 0.94 eV for interstitial S (4+), 0.79 eV for In on S (3+), 0.62 eV for interstitial In (2+, spin 1/2), 0.71 eV for the S vacancy (2+), 1.55 eV for interstitial S (3+, spin 1/2), 1.87 eV for S on In (3+), 1.28 eV for In on S (2+, spin 1/2), 1.36 eV for interstitial S (2+), 1.01 eV for interstitial In (+), 1.17 eV for In on S (+), 1.38 eV for the S vacancy (+, spin 1/2), 1.96 eV for interstitial S (+, spin 1/2) and 2.51 eV for S on In (+). Where a defect costs more at a greater charge, by these energies it never takes that charge with the Fermi level in the gap. For the In₂ vacancy (2+) and the In₂ vacancy (4+) there is only a rough estimate from PBEsol, by which each would pin the Fermi level later. Around the In vacancy (+), one In atom nearby moves 1.2 Å, and then has 5 S at 2.57 to 2.71 Å.", "n-type limit: 0.62 eV, counted from the conduction-band bottom into the gap. With the Fermi level there, the In vacancy (−) costs nothing. This is in the same growth. The limit depends on how stable solid InS really is, for which only a predicted structure was used.", "In that growth, with the Fermi level at the conduction-band bottom, the formation energies, in the order in which the acceptors would pin it, are −0.62 eV for the In vacancy (−), 0.02 eV for the In vacancy (3−), 0.29 eV for the In vacancy (2−, spin 1/2), 0.69 eV for the In₂ vacancy (4−), 0.92 eV for the In₂ vacancy (3−, spin 1/2), 0.88 eV for the In₂ vacancy (2−), 1.96 eV for In on S (4−, spin 1/2), 1.85 eV for In on S (3−), 2.26 eV for S on In (3−), 2.06 eV for In on S (2−, spin 1/2), 2.63 eV for S on In (2−, spin 1/2), 1.50 eV for In on S (−), 1.61 eV for S on In (−) and 1.61 eV for the In₂ vacancy (−, spin 1/2). Where a defect costs more at a greater charge, by these energies it never takes that charge with the Fermi level in the gap. Around the In vacancy (−), its 7 nearest S (at first 3.05 to 3.50 Å away) move about 0.05 Å inwards.", "The S vacancy (4+) and the S vacancy (3+) are left out, since each doesn't hold that charge here, and takes electrons from the valence band or from distant atoms. The S vacancy (2−), the S vacancy (−), the In₂ vacancy (6−), the In₂ vacancy (5−), interstitial In (−), interstitial S (2−), interstitial S (−), S on In (5−) and S on In (4−) are left out, since each doesn't hold that charge here, and gives electrons to the conduction band or to distant atoms. Whether a defect holds a charge was tested only in PBEsol or r²SCAN, so a state that is left out might be held with the Fermi level between r²SCAN's band edge and HSE06's. A hole or an electron in a wide orbital that is made of a band's own states is taken to move with that band's edge from r²SCAN to HSE06. The formation energies above include that change, which is 0.22 eV for interstitial S (3+, spin 1/2), 0.22 eV for interstitial S (+, spin 1/2), 0.22 eV for the In₂ vacancy (−, spin 1/2) and 0.12 eV for In on S (4−, spin 1/2).", "The remaining notes are on the crystal's structure and ground state.", "In r²SCAN, a gap as narrow as this crystal's is often half the real one, or less."]}, "run_times": {"this_property": ["Our DFT code, r²SCAN single point (26 atoms, 16 k-points): 12 s on 4 vCPUs (AMD EPYC).", "Our DFT code, r²SCAN single point (26 atoms, 72 k-points): 11 s on 16 vCPUs (AMD EPYC).", "Our DFT code, HSE06 single point with band energies (26 atoms, 30 k-points, bands at 2 k-points): 4.8 min on 32 vCPUs (AMD EPYC).", "Our DFT code, r²SCAN single point with band energies (26 atoms, 42 k-points, bands at 4 k-points): 11 s on 16 vCPUs (AMD EPYC).", "Our DFT code, r²SCAN DFPT permittivity and Born charges with their ground state (26 atoms, 18 k-points): 5.8 min on 16 vCPUs (AMD EPYC).", "Our DFT code, r²SCAN DFPT Γ-point phonons with their ground state (26 atoms, 18 k-points): 45 min on 16 vCPUs (AMD EPYC).", "pydefect, finite-size charge corrections, 168 runs: 2 to 4 s each on 4 vCPUs, summing to 7.8 min.", "Its runs, timed or not, include those on the perfect crystal, and any on an element, but not those behind its hull of competing phases."]}}